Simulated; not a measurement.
{"formula": "Ba4AgCuO6", "space_group": "Cmcm", "property": "spin–orbit splittings at the band edges", "method": {"name": "r²SCAN with spin–orbit coupling", "program": "dft", "known_error": "In our tests on 11 semiconductors with no atom heavier than tellurium, r²SCAN's split-off energies were typically 5% under the measured ones (in Carrier and Wei, arXiv:cond-mat/0403409), while its gaps are usually too narrow, and its spin splittings have had only one test against measurement (Sakano et al., arXiv:1205.3005)."}, "notes": ["The bands, and so the gap, were made self-consistent with spin–orbit coupling, with no atom moved.", "The crystal has an inversion, which with time reversal keeps every level twofold, so no band's spins are split.", "Coordinates of k are in the reciprocal axes of the conventional cell.", "The remaining notes are on the crystal's structure and ground state.", "The gap in r²SCAN is typically 20 to 30% too narrow, by our tests."], "structure": {"cell": {"a": 13.126, "b": 5.708, "c": 11.317}, "sites": [["Ag", "4c", 0, 0.4267, 0.25], ["Ba", "8e", 0.3529, 0, 0], ["Ba", "8g", 0.1434, 0.9415, 0.25], ["Cu", "4a", 0, 0, 0], ["O", "8e", 0.1445, 0, 0], ["O", "8f", 0, 0.2509, 0.6015], ["O", "8g", 0.1599, 0.4194, 0.25]], "relaxed_in": "r²SCAN", "starting_structure": "a guess, made by putting other elements into another crystal's structure, and relaxing or resizing it with learned potentials"}, "values": {"r²SCAN_gap_without_the_coupling_eV": 1.41, "r²SCAN_gap_with_the_coupling_eV": 1.4, "valence_top_at": "near k = (0, 0.22, 0)", "conduction_bottom_at": "near k = (1, 0, 0.33)", "valence_spin_splitting_meV": 0, "valence_spin_splitting_coefficient_α_eV_Å": 0, "conduction_spin_splitting_meV": 0, "conduction_spin_splitting_coefficient_α_eV_Å": 0}, "ground_state": {"method": "r²SCAN", "program": "dft", "energy_above_hull_meV_per_atom": 0, "magnetic_order": "none"}, "notes_on_the_results": {"notes": ["Without the coupling, neither edge is a threefold level that lies clear of the other bands, so no split-off energy is given."]}, "run_times": {"this_property": ["r²SCAN+SOC single point with band energies (24 atoms, 24 k-points, with a search for the band edges over many further k-points): 33 s on 16 vCPUs (AMD EPYC)."]}}